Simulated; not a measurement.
{"formula": "Sr2MnRh4Sb3", "space_group": "P-4m2", "property": "Bader charges", "method": {"name": "r²SCAN, with Bader's analysis of the density", "program": "our DFT code", "known_error": "In our tests on over 100 crystals, our DFT code's and VASP's mean charges of an element differed by 0.01 e in the median, and by about 0.3 e at most, in perchlorates, where our DFT code's match a calculation with all the electrons."}, "notes": ["Sites are numbered by element in the order of the structure's list, and are given only where an element's atoms differ by 0.05 e or more.", "A Bader charge is not an oxidation state: in a salt it's usually smaller, and in an alloy it also counts how the atoms share the space.", "Our own script averages the atoms' charges, and gives any maximum of the density on a bond between two like atoms of a non-metal or metalloid to those atoms.", "Electrons between the atoms, as in an electride, count as an atom's unless the density has a maximum there.", "The values leave out spin–orbit coupling.", "The remaining notes are on the crystal's structure and ground state.", "r²SCAN can give a metal moments that are too large, or that the real one lacks, and can choose the wrong order."], "values": {"mean_charges_e": {"Sr": 1.4, "Mn": 0.68, "Rh": -0.85, "Sb": -0.03}, "charges_of_unlike_sites_e": {"Rh1": -0.58, "Rh2": -0.59, "Rh3": -1.12}, "mean_basin_volumes_Å3": {"Sr": 18.2, "Mn": 14.3, "Rh": 22.5, "Sb": 23.8}}, "structure": {"cell": {"a": 4.421, "c": 10.858}, "sites": [["Sr", "2g", 0, 0.5, 0.2471], ["Mn", "1a", 0, 0, 0], ["Rh", "1c", 0.5, 0.5, 0.5], ["Rh", "1d", 0, 0, 0.5], ["Rh", "2g", 0, 0.5, 0.8738], ["Sb", "1b", 0.5, 0.5, 0], ["Sb", "2g", 0, 0.5, 0.6334]], "relaxed_in": "r²SCAN", "starting_structure": "a calculated one from the Alexandria database"}, "ground_state": {"method": "r²SCAN", "program": "our DFT code", "energy_above_hull_meV_per_atom": 3, "magnetic_order": "antiferromagnetic"}, "run_times": {"this_property": ["Our DFT code, r²SCAN single point with Bader charges (20 atoms, 243 k-points, spin-polarised): 55 s on 16 vCPUs (AMD EPYC)."]}}